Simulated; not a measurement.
{"formula": "GaS", "space_group": "P6_3/mmc", "property": "Bader charges", "method": {"name": "r²SCAN+rVV10, with Bader's analysis of the density", "program": "our DFT code", "known_error": "In our tests on over 100 crystals, our DFT code's and VASP's mean charges of an element differed by 0.01 e in the median, and by about 0.3 e at most, in perchlorates, where our DFT code's match a calculation with all the electrons."}, "notes": ["A Bader charge is not an oxidation state: in a salt it's usually smaller, and in an alloy it also counts how the atoms share the space.", "Our own script averages the atoms' charges, and gives any maximum of the density on a bond between two like atoms of a non-metal or metalloid to those atoms.", "The remaining notes are on the crystal's structure and ground state.", "The gap in r²SCAN+rVV10 is typically 20 to 30% too narrow, by our tests."], "values": {"mean_charges_e": {"Ga": 0.88, "S": -0.88}, "mean_basin_volumes_Å3": {"Ga": 15.5, "S": 27.6}}, "structure": {"cell": {"a": 3.579, "c": 15.565}, "sites": [["Ga", "4f", "1/3", "2/3", 0.1717], ["S", "4f", "1/3", "2/3", 0.6029]], "relaxed_in": "r²SCAN+rVV10", "starting_structure": "a measured one from the Crystallography Open Database"}, "ground_state": {"method": "r²SCAN+rVV10", "program": "our DFT code", "energy_above_hull_meV_per_atom": 0, "magnetic_order": "none"}, "run_times": {"this_property": ["Our DFT code, r²SCAN+rVV10 single point with Bader charges (8 atoms, 363 k-points): 23 s on 4 vCPUs (AMD EPYC)."]}}